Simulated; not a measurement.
{"formula": "Pu4C2Br5", "space_group": "C2/m", "property": "plasma frequency and Fermi velocity", "method": {"name": "r²SCAN+rVV10", "program": "The DFT code and BoltzTraP2 26.3.1", "known_error": "In our tests on 28 metals, its plasma frequencies missed the measured ones by 13% in the median and were mostly too high, most of all in the magnets Fe and FeSn, at 1.7 and 2.6 times the measured."}, "notes": ["BoltzTraP2 interpolated the bands from 598 irreducible k-points. The sums over the Fermi surface are at 300 K, without spin–orbit coupling. The plasma frequency is Drude's, unscreened. All electrons are taken to have one mean free path λ, which isn't calculated. Correlations that make electrons heavier are left out.", "In reality an actinide's 5f bands are much changed by spin–orbit coupling and by correlation, which are left out, so these figures are only a rough guide wherever those bands reach the Fermi level.", "These are the figures of the magnetic order that is given, and can change much with that order.", "The remaining notes are on the crystal's structure and ground state.", "A partly filled 5f shell has several states in r²SCAN, and a calculation can end in one that is up to 0.1 eV per atom above the lowest, with another gap and another ranking of the magnetic orders. In our tests, r²SCAN's volumes for metals with moments on plutonium ran from 6% too small to 10% too large.", "The ground state's moments on plutonium are the spins alone, without the orbital moments that spin–orbit coupling brings. The real moments on plutonium, and their order, may be quite different, and in many such metals they vanish.", "DFT can miss strong correlation in the 5f bands of plutonium, so the real states at the Fermi level may be quite different.", "Without a U, r²SCAN+rVV10 can turn an insulating oxide or halide with moments into a metal.", "r²SCAN+rVV10 can give a metal moments that are too large, or that the real one lacks, and can choose the wrong order."], "caution": "The crystal's structure or ground state is in some doubt; see the notes after the results.", "structure": {"cell": {"a": 18.138, "b": 3.756, "c": 8.133, "beta": 100.35}, "sites": [["Pu", "4i", 0.1663, 0, 0.5627], ["Pu", "4i", 0.4972, 0, 0.2995], ["C", "4i", 0.0397, 0, 0.5136], ["Br", "2a", 0, 0, 0], ["Br", "4i", 0.3367, 0, 0.7184], ["Br", "4i", 0.3335, 0, 0.1608]], "relaxed_in": "r²SCAN+rVV10", "starting_structure": "a calculated one from the Alexandria database"}, "values": {"plasma_frequency_eV": 0.4, "rms_fermi_velocity_1e5_m_per_s": 0.66, "resistivity_times_mean_free_path_1e-16_ohm_m2": 264, "lowest_plasma_frequency_eV": 0.28, "highest_plasma_frequency_eV": 0.52, "resistivity_times_mean_free_path_along_best_axis_1e-16_ohm_m2": 174, "resistivity_times_mean_free_path_along_worst_axis_1e-16_ohm_m2": 395, "spin_polarisation_of_current_percent": 100}, "ground_state": {"method": "r²SCAN+rVV10", "program": "dft", "energy_above_hull_meV_per_atom": 0, "magnetic_order": "ferromagnetic", "kind_of_order_is_decided_in_this_method": false}, "notes_on_the_results": {"notes": ["The plasma frequency is 0.52 eV along b, 0.38 at 9° from the normal to the ab plane and 0.28 at 9° from a, with a root mean square of 0.40.", "The resistivity times λ is 174 × 10⁻¹⁶ Ω m² along b, 324 at 2° from the normal to the ab plane and 395 at 2° from a, with a harmonic mean of 264.", "The mean plasma frequency is 0.40 eV for the majority spin and 0.00 eV for the minority spin, which add in squares. In these sums the two spins have 0.36 and 0.00 states per eV and atom. With one relaxation time, the current's spin polarisation is 100%, in favour of the majority spin.", "The remaining notes are on the crystal's structure and ground state.", "The magnetic order is undecided, since the lowest states are too close to rank with confidence.", "Spin–orbit coupling takes the ground state's density of states at the Fermi level from 0.43 to 0.13 per eV per atom."]}, "run_times": {"this_property": ["r²SCAN+rVV10 single point with band energies, 6 runs (11 atoms, 400 k-points, spin-polarised): from 1.8 min (bands at 205 k-points) to 4.7 min (bands at 299 k-points) on 16 vCPUs, summing to 18 min.", "BoltzTraP2, band interpolation and Boltzmann transport, 3 runs (11 atoms, 15 bands): from 4 s (82 irreducible k-points) to 6 s (598 irreducible k-points) on 4 vCPUs (AMD EPYC), summing to 14 s.", "Together these used 4.7 vCPU-hours."]}}